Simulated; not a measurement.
{"formula": "Sb2S3", "space_group": "Pnma", "property": "relaxed structure and ground state", "method": {"name": "vdW-DF-cx", "program": "VASP 6.6.1", "in_general": "The crystal is relaxed with density functional theory in VASP, a plane-wave PAW code, using vdW-DF-cx, a nonlocal van der Waals functional, with spin. DFT starts from a learned potential's guess (PET-MAD or PET-OMat) where that lies near the starting structure, and from the starting structure too where the guess goes far. A few collinear magnetic orders are tried wherever a moment survives, and the relaxation keeps the starting symmetry unless such an order lowers it. All this is at 0 K, for perfectly ordered crystals, without zero-point energy, spin–orbit coupling or a Hubbard U. VASP gives the energies, forces and stresses, and our own optimiser moves the atoms and the cell, with the stress corrected for the finite cutoff."}, "values": {"volume_Å3_per_atom": 23.7, "density_g_per_cm3": 4.76, "formation_energy_eV_per_atom": -0.316, "band_gap_eV": 1.21, "least_direct_gap_eV": 1.21, "magnetic_order": "none"}, "structure": {"cell": {"a": 11.227, "b": 3.846, "c": 10.979}, "sites": [["Sb", "4c", 0.022, 0.25, 0.1733], ["Sb", "4c", 0.3465, 0.25, 0.9652], ["S", "4c", 0.0503, 0.25, 0.6265], ["S", "4c", 0.2106, 0.25, 0.3061], ["S", "4c", 0.3748, 0.25, 0.5586]], "relaxed_in": "vdW-DF-cx", "starting_structure": "a measured one from the Crystallography Open Database", "before_relaxation": {"space_group": "Pnma", "cell": {"a": 11.314, "b": 3.837, "c": 11.234}, "sites": [["Sb", "4c", 0.0294, 0.25, 0.174], ["Sb", "4c", 0.3506, 0.25, 0.964], ["S", "4c", 0.0498, 0.25, 0.623], ["S", "4c", 0.2078, 0.25, 0.3081], ["S", "4c", 0.3751, 0.25, 0.5612]]}}, "measured": ["Measured at 293 K: a = 11.314 Å, b = 3.837 Å and c = 11.234 Å (Kyono et al., Physics and Chemistry of Minerals, 2002; COD 9007051). The relaxed volume is 2.8% smaller. In the measured cell, the relaxed fractional coordinates put every atom within 0.09 Å of its measured place."], "notes_on_the_results": {"notes": ["Relaxed Sb₂S₃: space group Pnma, 20 atoms in the primitive cell, 23.70 Å³ per atom, 4.76 g/cm³", "Neighbours: Sb1 has 6 S (3 at 2.57, 2 at 3.03 and 1 at 3.04 Å) [1 more S at 3.50 Å]. Sb2 has 7 S (5 at 2.50 to 2.86 and 2 at 3.31 Å). S1 has 5 Sb (1 at 2.50, 2 at 2.86 and 2 at 3.03 Å). S2 has 3 Sb (1 at 2.57 and 2 at 2.68 Å). S3 has 5 Sb (2 at 2.57, 1 at 3.04 and 2 at 3.31 Å, the nearest two 97° apart). The shortest Sb–Sb distance is 3.85 Å.", "The strongest bonds, judged by their lengths, form chains, and the shortest contact between those is Sb–S at 3.04 Å.", "Formation energy: −0.316 eV per atom, from rhombohedral Sb (space group R-3m) and orthorhombic S₈ (space group Fddd).", "Magnetism: no moments survive from a start with parallel spins.", "Band gap (vdW-DF-cx): 1.21 eV, direct, at Γ."]}, "run_times": {"this_calculation": ["VASP, vdW-DF-cx single point (20 atoms, 12 k-points, spin-polarised, light settings): 1.8 min on 32 vCPUs (AMD EPYC).", "The learned potential PET-OMat, finite-difference Hessian to precondition DFT's relaxation, 3 runs (20 atoms): 10 s each on 4 vCPUs (AMD EPYC), summing to 30 s.", "VASP, vdW-DF-cx relaxation, 3 runs (20 atoms): from 4.2 min (12 k-points, 3 steps) to 14 min (12 k-points, 9 steps) on 32 vCPUs (AMD EPYC), summing to 25 min.", "VASP, vdW-DF-cx single point with band energies (20 atoms, 20 k-points, bands at 125 k-points): 12 min on 32 vCPUs (AMD EPYC).", "Together these used 20 vCPU-hours."]}}